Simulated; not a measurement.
{"material": "amorphous Si₆₂Ca₃₈ oxynitride with 22% N", "nominal_atomic_percent": {"Ca": 15.45, "N": 13.05, "O": 46.29, "Si": 25.21}, "how_its_cells_were_made": "The learned potential PET-MAD-S 1.6 cooled 6 melts of about 100 atoms (starting temperature 3800 to 4100 K) at 85 to 90 K/ps, with its pressure corrected to DFT's, to 45% of their starting temperature, and then to 300 K in a few ps. VASP, in r²SCAN+rVV10 without spin, then relaxed each glass's atoms and volume at 0 K. Springs kept the hot anions from pairing. So fast a quench leaves more disorder than a real glass has, and the composition may really crystallise or unmix.", "cells": 6, "density": {"method": "The volume that VASP's r²SCAN+rVV10 gave after the learned potential's quench.", "known_error": "It was 4% from the measured density (root mean square) in 45 oxide glasses and dense films.", "g_per_cm3": 2.76}, "thermal_conductivity": {"method": "Calculated by the harmonic theory of Allen and Feldman, in r²SCAN+rVV10 without spin, by our plane-wave PAW DFT code. That relaxed each cell's atoms again at its volume, to 0.003 eV/Å, and found its force constants by perturbation theory, at 500 eV and Γ. They were interpolated to 4×4×4 wavevectors, with the long-ranged forces of the Born charges. A mode's diffusivity sums its couplings to the others by the heat flux, and we gave that sum's delta function a Gaussian's standard deviation of 1.3 to 1.4 meV, which is four spacings of the lower half of the modes. The modes have Bose–Einstein statistics, and the structure is frozen at every temperature. Anharmonicity, the long free paths of sound waves, any electrons' heat and a film's interfaces are left out.", "known_error": "It usually reads low, and it failed its check on films. For about 55 bulk oxide glasses at room temperature, it gave a median 0.8 of the measured value, and 0.65 to 1.1 for eight in ten. About a quarter of those were measured as diffusivities, which we multiplied by our own heat capacities. For 19 oxide and nitride films the median was 0.8 too, but that range was 0.5 to 1.6, and it predicted the changes between one laboratory's films no better than assuming none. In–Zn and In–Ga–Zn oxides read 0.45 to 0.75, and no oxide of Hf or Zr could be checked. Other temperatures are nearly unchecked, and the cold values can be much lower still, as Si₃N₄'s was at 100 K.", "numerical_tests": "In tests on three to fourteen oxide cells each, other k-points, a higher cutoff or HSE06 moved the value at 300 K by under 2%. Twice the atoms moved Al₂O₃'s by 2%, and SiO₂'s by −1 ± 8%. VASP's force constants, with our own sum, agreed within 3% in two cells.", "at_300_k_w_per_m_k": 0.872, "its_standard_error_over_the_cells": 0.01, "by_cell_at_300_k_w_per_m_k": {"1": 0.896, "2": 0.887, "3": 0.808, "4": 0.896, "5": 0.866, "6": 0.878}, "thermal_diffusivity_at_300_k_mm2_per_s": 0.439, "by_temperature_w_per_m_k": {"100 K": 0.454, "150 K": 0.625, "200 K": 0.738, "250 K": 0.815, "300 K": 0.872, "400 K": 0.947, "500 K": 0.992, "600 K": 1.02}}, "minimum_thermal_conductivity": {"method": "Cahill and Pohl's formula, for comparison, with the speeds of sound from Voigt's averages of VASP's r²SCAN+rVV10 elastic constants. For those a learned potential proposed how the ions follow a strain.", "known_error": "For about 75 oxides and nitrides, the value at 300 K was a median 1.0 times the measured one, and 0.7 to 1.6 for eight in ten. Such cells' Young's moduli average about a fifth under the measured ones, so the speeds are probably a tenth low.", "longitudinal_and_transverse_speeds_km_per_s": [6.37, 3.57], "at_300_k_w_per_m_k": 1.1, "at_high_temperature_w_per_m_k": 1.3}, "thermodynamics": {"method": "Our harmonic sums over the same r²SCAN+rVV10 modes of our DFT code, at constant volume.", "known_error": "They weren't checked against measurements. They leave out anharmonicity, expansion, the glass transition and the configurational entropy.", "heat_capacity_j_per_g_k": {"100 K": 0.271, "150 K": 0.423, "200 K": 0.545, "250 K": 0.642, "300 K": 0.721, "400 K": 0.836, "500 K": 0.91, "600 K": 0.96}, "vibrational_entropy_at_300_k_j_per_k_and_mole_of_atoms": 15.8, "zero_point_energy_mev_per_atom": 91.0}, "vibrations": {"method": "Our sums over the same harmonic r²SCAN+rVV10 modes and Allen–Feldman diffusivities of our DFT code, with the cells pooled. A participation ratio is 1 where all atoms share a mode's energy equally.", "known_error": "They weren't checked against measurements. In four cells of various glasses, VASP's wavenumbers agreed within about 5 cm⁻¹ (root mean square). So small a cell describes the lowest band poorly, and overstates a localised mode's participation ratio.", "columns": ["per cent of the modes", "their mean diffusivity in mm²/s", "per cent of the conductivity at 300 K", "their mean participation ratio at Γ", "per cent of the infrared intensity at Γ, by the Born charges of every cell"], "by_wavenumber_per_cm": {"0 to 100": [5.5, 0.888, 17.0, 0.34, 0.6], "100 to 200": [15.1, 0.62, 31.4, 0.36, 3.2], "200 to 300": [15.5, 0.481, 23.2, 0.41, 6.1], "300 to 400": [13.0, 0.328, 11.9, 0.42, 6.0], "400 to 500": [11.9, 0.295, 8.5, 0.42, 10.3], "500 to 600": [6.9, 0.221, 3.2, 0.34, 4.7], "600 to 700": [4.9, 0.149, 1.2, 0.25, 3.5], "700 to 800": [5.3, 0.142, 1.0, 0.2, 7.6], "800 to 900": [5.0, 0.111, 0.6, 0.14, 13.7], "900 to 1000": [7.5, 0.171, 1.0, 0.17, 21.4], "1000 to 1100": [6.3, 0.215, 0.8, 0.15, 15.8], "1100 to 1200": [2.5, 0.167, 0.2, 0.07, 5.1], "1200 to 1300": [0.5, 0.099, 0.0, 0.03, 1.5], "1300 to 1400": [0.1, 0.049, 0.0, 0.02, 0.4]}}, "dielectric_response": {"method": "Perturbation theory in r²SCAN+rVV10 by our DFT code, on a shifted 2×2×2 mesh, with the ions' part from the harmonic modes at Γ. One soft mode can dominate that part in a cell, so these are medians over every cell.", "known_error": "These weren't themselves checked against measurements. In 356 oxide cells both constants were a median 2% above those of a method in VASP, whose static constant erred by about 25% against measured oxides. That one was 1.6 to 1.8 times too high for five of nine films with much La or Zr, and only 0.4 to 0.6 of the four highest measured constants, those of Nb₂O₅, SrTa₂O₆, LaLuO₃ and a bismuth borate.", "electronic_dielectric_constant": 2.85, "static_dielectric_constant": 8.48, "mean_born_charges_e": {"Ca": 2.36, "N": -2.13, "O": -1.85, "Si": 3.06}}, "run_times": ["r²SCAN+rVV10 relaxation, perturbation theory with a field and Allen–Feldman sums in our DFT code, 6 runs (96 to 106 atoms): 366 to 520 s each on 16 vCPUs (AMD EPYC)."]}